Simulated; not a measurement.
{"material": "amorphous SiO₂/largely crystalline HfO₂ with an oxide layer of 50% Li and 50% Sn, at 3.6×10¹⁴ cations/cm²", "family": "thinner and thicker dipole layers between amorphous silica and largely crystalline hafnia", "design": {"dopant": "Sn", "codopant": "Li", "share": 50, "cations": 4}, "added_cations_1e14_per_cm2": {"Li": 1.81, "Sn": 1.81}, "method": "Learned potentials made this structure. NEP89 quenched the two films, and PET-MAD relaxed them, and then, with every mass set to 25 u, melted the middle of the stack at 5000 K, held it at 3200 K for 4.5 ps, cooled it to 1400 K in 9 ps and then to 100 K, and relaxed it. r²SCAN at 500 eV (PAW, Γ point, dipole correction) then relaxed it for up to 12 steps, towards 0.12 eV/Å. Atoms tagged 0 stayed where the potentials put them, and those tagged 2 moved as one body. The undoped stacks' and crystalline oxides' values were calculated beforehand in the DFT code, with the same PAW files. A threshold shift is the vacuum step of a blank, which is the same stack with a layer of HfO₂, less this stack's. The blank's layer has as many cations as this one. What HSE06 adds to the blank is taken from a blank with eight. No cell was tested for whether bonds still join the silica to the hafnia.", "check_against_measurements": "At this dose the method failed its check. With La, Al and Y, mean shifts from the blank were 0.165 V off, where predicting no shift gives 0.166, though the three came out in the measured order. From the stack with no layer, which wasn't the check's zero, they were 0.05 V off. The measured values were interpolated or scaled from other doses, and the other elements and quantities are unchecked at this one. No measured shift was compared for Li. No measured shift was compared for Sn.", "limits": "There is no silicon channel, gate metal or fixed charge, and the layer was put at the interface by hand. The potentials have no explicit long-range electrostatics. PET-MAD's energies favour large dipoles more than r²SCAN's do, so it probably exaggerates differences between layers. The slab's free faces can set its gap. The melt's height is fixed by an assumed volume for each oxide, which the added thickness mostly repeats.", "note": "This is one small glass. Its step scatters from glass to glass by 0.6 to 1.2 V, depending on the layer, so only the mean of many is a prediction. A state's shares are as the DFT code divides it among the atoms, and another division would give other shares.", "zero_of_the_shifts": "The blank only adds HfO₂ to HfO₂, which should shift nothing, yet its vacuum step lies 0.21 ± 0.05 V from that of the stack with no layer, for an unknown cause. So the zero of these shifts is unsure by about that much, and those from the blank were mostly more negative than the measured ones.", "threshold_shift_of_all_cells_V": {"mean": -0.306, "standard_error": 0.077, "cells": 124, "mean_from_the_stack_with_no_layer": -0.094}, "r2SCAN": {"vacuum_step_hafnia_less_silica_eV": -1.363, "slab_gap_eV": 3.338, "highest_filled_state_shares": {"O": 0.95, "Si": 0.0, "Hf": 0.04, "Li": 0.0, "Sn": 0.0}, "lowest_empty_state_shares": {"O": 0.56, "Si": 0.02, "Hf": 0.14, "Li": 0.0, "Sn": 0.28}, "threshold_shift_V": -0.369, "largest_force_left_eV_per_angstrom": 0.242, "dopants": {"Li": {"effective_coordination_number": 3.45, "oxygen_bond_angstrom": 1.993, "share_of_its_oxygens_on_Si": 0.88, "share_of_its_oxygens_on_Hf": 0.62}, "Sn": {"effective_coordination_number": 4.16, "oxygen_bond_angstrom": 1.973, "share_of_its_oxygens_on_Si": 0.44, "share_of_its_oxygens_on_Hf": 0.56}}, "Si_O_Si_bridges": 42, "oxygens_on_one_Si": 12, "O_O_bonds": 0}, "structure_from_the_learned_potentials": {"cell_angstrom": [10.5, 10.5, 27.0], "elements": "O O O O Si O O Si Si Si O O Si O O O O Si Si O O O O O Si Si O Si O O O O O Si Si Si O Si Si Si Si O O O O O O Si O O O O O O O O O O Si Si Si O O Si O O Si O O O Si O O O O O Hf O O Hf O O O O Hf O O O O O O O Hf O Hf O Hf O O Hf O O Hf Hf Hf Hf O Hf Hf O O Hf O O Hf O O O O O O Hf Hf O Hf O O O O O Hf Hf Hf O O Hf O Hf O O Hf O O O O O O O Li Sn Sn O Li", "tags": "101101000001100010010001011001010111111110001101100101011110111010010001211112222122122111112211122211121112211212122121211121121212222212211222111111111", "positions_angstrom": [[2.136, 6.334, 10.185], [8.428, 9.501, 7.185], [1.302, 2.756, 9.282], [10.094, 5.59, 9.995], [6.46, 1.243, 5.708], [6.345, 5.739, 12.274], [7.334, 5.438, 5.425], [0.918, 10.482, 6.223], [5.293, 10.36, 7.953], [8.407, 6.592, 5.884], [3.147, 2.494, 5.791], [5.288, 10.279, 14.68], [6.12, 8.795, 10.363], [2.041, 4.934, 5.762], [6.105, 4.55, 7.675], [6.341, 0.931, 7.301], [5.486, 10.118, 9.555], [0.314, 2.493, 8.035], [7.405, 8.448, 7.88], [1.634, 10.132, 10.114], [0.814, 1.424, 6.945], [8.409, 8.034, 5.053], [5.873, 8.886, 7.492], [5.021, 4.958, 10.068], [0.693, 5.272, 6.629], [4.249, 1.925, 10.802], [4.768, 2.551, 9.379], [3.574, 0.929, 5.837], [9.287, 2.164, 8.428], [7.582, 0.44, 12.902], [3.861, 0.274, 7.312], [8.042, 9.796, 16.134], [2.281, 0.068, 5.324], [0.534, 9.518, 9.055], [2.596, 9.968, 11.438], [2.518, 6.904, 11.661], [6.342, 8.966, 11.933], [0.757, 6.516, 9.355], [9.263, 1.354, 9.892], [7.93, 2.631, 14.679], [1.911, 9.789, 14.508], [7.872, 6.982, 7.376], [10.147, 10.115, 5.274], [5.003, 0.852, 5.038], [5.514, 2.152, 11.835], [0.224, 8.025, 9.513], [0.218, 3.897, 7.294], [7.09, 1.714, 12.072], [5.794, 7.553, 14.539], [9.927, 5.966, 5.858], [1.153, 6.205, 7.857], [5.244, 7.431, 10.281], [7.592, 0.254, 5.048], [2.76, 10.368, 15.872], [3.555, 4.084, 7.802], [7.846, 1.644, 10.618], [2.998, 8.436, 11.559], [8.398, 4.146, 15.041], [1.242, 2.742, 10.909], [6.264, 4.364, 6.043], [5.202, 6.1, 11.222], [9.694, 10.369, 9.413], [2.826, 2.584, 11.283], [4.898, 4.13, 8.716], [3.818, 6.071, 12.12], [6.743, 2.852, 5.594], [3.355, 4.049, 6.176], [2.054, 10.381, 12.952], [0.94, 9.397, 7.427], [4.732, 4.597, 5.488], [8.635, 9.6, 5.576], [7.483, 8.507, 9.5], [4.521, 9.604, 20.146], [9.163, 1.573, 14.608], [2.664, 7.942, 18.081], [5.704, 4.777, 14.778], [9.152, 7.929, 16.355], [7.29, 0.858, 21.906], [1.992, 9.602, 19.94], [0.75, 2.604, 21.528], [7.289, 7.86, 21.918], [8.142, 6.213, 16.194], [7.289, 4.353, 21.912], [4.846, 4.358, 21.954], [4.707, 0.753, 16.289], [4.846, 7.852, 21.957], [4.525, 2.606, 20.141], [8.263, 8.089, 18.171], [8.45, 0.681, 18.29], [3.66, 2.603, 16.264], [5.986, 4.032, 17.702], [3.861, 0.381, 11.106], [5.994, 2.605, 21.535], [9.768, 9.604, 20.149], [7.342, 2.583, 17.83], [0.366, 10.146, 14.806], [9.674, 0.655, 16.394], [4.848, 0.857, 21.957], [7.241, 6.113, 19.957], [5.993, 9.604, 21.538], [3.228, 4.414, 18.279], [0.975, 4.137, 17.152], [6.84, 9.304, 13.813], [0.744, 6.105, 21.531], [2.189, 2.63, 17.803], [1.854, 9.81, 17.818], [9.132, 2.585, 16.838], [3.406, 7.855, 20.426], [5.989, 6.106, 21.538], [0.069, 9.269, 17.2], [8.889, 5.727, 13.111], [8.654, 7.856, 20.439], [7.44, 2.933, 13.11], [7.239, 9.606, 19.953], [4.7, 4.372, 16.38], [4.523, 6.107, 20.138], [10.102, 4.358, 21.959], [1.187, 6.782, 12.563], [2.043, 7.858, 21.904], [5.944, 0.972, 17.847], [9.77, 6.108, 20.145], [1.976, 6.037, 17.742], [7.0, 9.668, 17.91], [3.259, 0.827, 18.272], [3.409, 4.356, 20.423], [5.112, 9.141, 17.037], [2.56, 8.279, 14.604], [1.996, 2.607, 19.94], [3.58, 6.153, 16.364], [2.043, 4.352, 21.897], [7.318, 6.013, 14.244], [3.411, 0.855, 20.423], [8.657, 4.357, 20.438], [10.103, 0.856, 21.957], [9.772, 2.608, 20.145], [0.748, 9.602, 21.53], [6.699, 2.152, 15.688], [8.66, 0.856, 20.435], [2.043, 0.853, 21.894], [8.526, 4.346, 18.384], [9.469, 4.673, 16.733], [1.993, 6.111, 19.944], [10.1, 7.853, 21.962], [7.245, 2.611, 19.951], [10.418, 1.711, 11.065], [0.847, 1.186, 17.453], [0.845, 3.882, 11.955], [0.179, 6.509, 16.877], [10.046, 0.627, 13.279], [10.314, 5.515, 11.948], [4.233, 7.962, 15.644], [8.303, 7.998, 14.368], [5.714, 3.994, 12.982]]}, "structure_after_r2SCAN": {"cell_angstrom": [10.5, 10.5, 27.0], "elements": "O O O O Si O O Si Si Si O O Si O O O O Si Si O O O O O Si Si O Si O O O O O Si Si Si O Si Si Si Si O O O O O O Si O O O O O O O O O O Si Si Si O O Si O O Si O O O Si O O O O O Hf O O Hf O O O O Hf O O O O O O O Hf O Hf O Hf O O Hf O O Hf Hf Hf Hf O Hf Hf O O Hf O O Hf O O O O O O Hf Hf O Hf O O O O O Hf Hf Hf O O Hf O Hf O O Hf O O O O O O O Li Sn Sn O Li", "tags": "101101000001100010010001011001010111111110001101100101011110111010010001211112222122122111112211122211121112211212122121211121121212222212211222111111111", "positions_angstrom": [[2.087, 6.75, 10.155], [8.428, 9.501, 7.185], [1.26, 2.732, 9.324], [10.259, 5.471, 10.01], [6.46, 1.243, 5.708], [6.328, 5.983, 12.055], [7.334, 5.438, 5.425], [0.918, 10.482, 6.223], [5.293, 10.36, 7.953], [8.407, 6.592, 5.884], [3.147, 2.494, 5.791], [4.909, 10.604, 14.466], [6.116, 8.932, 10.338], [2.041, 4.934, 5.762], [6.105, 4.55, 7.675], [6.341, 0.931, 7.301], [5.488, 10.239, 9.545], [0.314, 2.493, 8.035], [7.405, 8.448, 7.88], [1.551, 9.953, 10.048], [0.814, 1.424, 6.945], [8.409, 8.034, 5.053], [5.873, 8.886, 7.492], [4.969, 5.1, 9.968], [0.693, 5.272, 6.629], [4.138, 2.021, 10.824], [4.736, 2.618, 9.427], [3.574, 0.929, 5.837], [9.287, 2.164, 8.428], [7.578, 0.83, 12.864], [3.861, 0.274, 7.312], [7.78, 10.358, 15.73], [2.281, 0.068, 5.324], [0.401, 9.455, 9.003], [2.469, 10.037, 11.379], [2.472, 7.033, 11.701], [6.353, 9.255, 11.869], [0.712, 6.568, 9.331], [9.196, 1.356, 9.852], [8.071, 3.194, 14.292], [1.567, 10.113, 14.283], [7.872, 6.982, 7.376], [10.147, 10.115, 5.274], [5.003, 0.852, 5.038], [5.418, 2.256, 11.846], [-0.078, 7.972, 9.345], [0.218, 3.897, 7.294], [7.046, 1.992, 11.909], [5.692, 7.991, 14.344], [9.927, 5.966, 5.858], [1.153, 6.205, 7.857], [5.116, 7.658, 10.248], [7.592, 0.254, 5.048], [2.383, 10.903, 15.531], [3.555, 4.084, 7.802], [7.736, 1.709, 10.46], [2.939, 8.578, 11.818], [8.575, 4.745, 14.478], [1.129, 2.776, 10.955], [6.264, 4.364, 6.043], [5.118, 6.27, 11.076], [9.618, 10.366, 9.409], [2.736, 2.711, 11.328], [4.898, 4.13, 8.716], [3.783, 6.155, 12.02], [6.743, 2.852, 5.594], [3.355, 4.049, 6.176], [1.767, 10.66, 12.74], [0.94, 9.397, 7.427], [4.732, 4.597, 5.488], [8.635, 9.6, 5.576], [7.457, 8.531, 9.497], [4.278, 10.234, 19.746], [9.315, 2.138, 14.259], [2.465, 8.554, 17.744], [5.709, 5.213, 14.492], [9.018, 8.501, 16.006], [7.047, 1.487, 21.506], [1.749, 10.232, 19.54], [0.507, 3.234, 21.128], [7.046, 8.49, 21.518], [8.044, 6.734, 15.846], [7.046, 4.983, 21.512], [4.603, 4.988, 21.555], [4.319, 1.25, 16.031], [4.603, 8.482, 21.557], [4.282, 3.236, 19.741], [8.019, 8.686, 17.779], [8.212, 1.308, 17.88], [3.473, 3.162, 15.872], [5.75, 4.574, 17.317], [3.707, 0.476, 10.994], [5.752, 3.235, 21.135], [9.525, 10.233, 19.749], [7.166, 3.2, 17.386], [-0.012, 10.29, 14.554], [9.46, 1.235, 16.09], [4.604, 1.486, 21.557], [6.998, 6.743, 19.557], [5.75, 10.234, 21.138], [3.025, 5.002, 17.906], [0.856, 4.767, 16.708], [6.713, 9.779, 13.74], [0.501, 6.735, 21.131], [1.985, 3.25, 17.395], [1.579, 10.379, 17.485], [9.008, 3.216, 16.444], [3.163, 8.484, 20.026], [5.746, 6.735, 21.138], [-0.232, 9.904, 17.012], [8.81, 6.549, 12.613], [8.41, 8.486, 20.039], [7.512, 3.342, 12.707], [6.996, 10.236, 19.553], [4.52, 4.956, 15.969], [4.28, 6.736, 19.738], [9.859, 4.988, 21.559], [1.227, 6.666, 12.64], [1.8, 8.488, 21.504], [5.732, 1.587, 17.358], [9.526, 6.738, 19.745], [1.841, 6.654, 17.348], [6.763, 10.253, 17.521], [3.052, 1.404, 17.852], [3.166, 4.986, 20.023], [4.87, 9.672, 16.824], [2.278, 8.662, 14.513], [1.753, 3.237, 19.54], [3.491, 6.753, 16.044], [1.8, 4.981, 21.497], [7.273, 6.522, 13.878], [3.168, 1.485, 20.023], [8.414, 4.986, 20.038], [9.86, 1.486, 21.558], [9.529, 3.238, 19.745], [0.505, 10.232, 21.13], [6.827, 2.747, 15.265], [8.417, 1.486, 20.035], [1.8, 1.482, 21.494], [8.335, 4.94, 17.979], [9.365, 5.267, 16.362], [1.75, 6.741, 19.544], [9.857, 8.483, 21.562], [7.002, 3.24, 19.551], [10.312, 1.712, 11.056], [0.638, 1.795, 17.09], [0.648, 3.838, 12.063], [0.039, 7.135, 16.53], [9.732, 0.847, 12.985], [10.241, 5.546, 11.976], [4.1, 8.568, 15.304], [8.186, 8.488, 14.083], [5.732, 4.29, 12.833]]}, "run_times": ["melt and quench of 2 cells with the learned potential PET-MAD, 64 runs (153 atoms): 2,410 to 6,810 s each on 4 vCPUs (AMD EPYC, Intel Xeon).", "r²SCAN relaxation, 128 runs (153 atoms): 100 to 807 s each on 16 vCPUs (AMD EPYC, Intel Xeon).", "HSE06 single point, 4 runs (153 atoms): 536 to 932 s each on 16 vCPUs (AMD EPYC, Intel Xeon)."]}